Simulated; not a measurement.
{"material": "amorphous Si₉₅Ba₅ oxide", "family": "silicate glasses and oxynitrides", "design": {"base": "Si", "second": "Ba", "second_percent": 5, "third": null, "third_percent": 0, "fourth": null, "fourth_percent": 0, "nitrogen": 0}, "nominal_atomic_percent": {"Ba": 1.69, "O": 66.1, "Si": 32.2}, "method": "One cell of this glass, which learned potentials quenched from the melt and DFT then relaxed. One cell's values scatter about the glass's. Springs kept the hot anions from pairing. So fast a quench leaves more disorder than a real glass has, and the composition may really crystallise or unmix. VASP then calculated the cells in r²SCAN+rVV10 at one k-point, without spin. A cell counts as relaxed if no force is over 0.15 eV/Å. A learned potential proposes how the ions follow a strain or a field, and directions in which it slides are pinned. That can leave one cell's modulus a fifth too high. The moduli are Voigt's averages, an upper bound. Neighbours are counted within 1.32 times the cation's usual distance to its three nearest anions, and their means are over the cations. The mean bond length averages each kind of bond's median. The formation energy is from the elements' crystals and molecules, whose runs had their own cutoff and k-meshes, with no correction. The electrons' responses are plain r²SCAN's. The spectrum is of independent electrons on a finer mesh, with the empty bands raised by HSE06's shift. Tauc's line is fitted where α is 30,000 to 200,000 per cm, and no gap is given where it ends well below the cells' lowest transitions. The index is at 633 nm, from ε∞ in a finite field, with that spectrum's dispersion.", "check_against_measurements": {"summary": "Against measurements on dense films and bulk glasses of oxides and oxynitrides, this method's mean error, and its root-mean-square error in a change, were: density 1% low and 5% (45 cases); Young's modulus 18% low and 21% (29 cases); index 1% high and 3% (34 cases); dielectric constant κ 3% low and 37% (76 cases); Tauc gap 13% low and 23% (31 cases, and 1 with no value). Over amorphous materials of all sorts, they were 1% high and 2% for 50 bond lengths, and 1% high and 13% for 53 coordination numbers. No formation energy or thermal conductivity was compared.", "properties": {"density": {"bar": "met", "least_change_taken_as_resolved": "12%"}, "Young's modulus": {"bar": "missed, with an error in a change of 21% (23% among films), against a bar of 11% and 64% for predicting no change", "least_change_taken_as_resolved": "26%"}, "refractive index": {"bar": "missed, with an error in a change of 4.1% among films, against a bar of 3.5% and 19% for predicting no change", "least_change_taken_as_resolved": "7%"}, "dielectric constant κ": {"bar": "missed, with an error in a change of 37% (45% among films), against a bar of 15% and 90% for predicting no change", "least_change_taken_as_resolved": "45%"}, "Tauc gap": {"bar": "missed, with an error in a change of 23%, against a bar of 9% and 39% for predicting no change", "least_change_taken_as_resolved": "26%"}, "mean bond length": {"bar": "missed, with an error in a change of 2.7% among films, against a bar of 2% and 22% for predicting no change", "least_change_taken_as_resolved": "4%"}, "mean coordination number": {"bar": "missed, with an error in a change of 13% (15% among films), against a bar of 10% and 69% for predicting no change", "least_change_taken_as_resolved": "17%"}}}, "atoms_in_the_cell": {"Ba": 2, "O": 66, "Si": 32}, "density_g_per_cm3": 2.501, "youngs_modulus_gpa": 73.833, "mean_coordination": 4.324, "mean_bond_length_angstrom": 1.795, "formation_energy_ev_per_atom": -3.017, "bulk_modulus_gpa": 33.332, "shear_modulus_gpa": 32.646, "failures": [], "structure_from_the_learned_potential": {"cubic_cell_side_angstrom": 11.43, "positions_angstrom": {"Ba": [[5.851, 3.12, 9.071], [7.852, 3.77, 5.527]], "O": [[0.176, 3.581, 5.44], [6.017, 4.747, 7.143], [6.246, 5.656, 1.656], [9.927, 6.352, 5.576], [1.718, 8.008, 3.758], [0.406, 5.526, 7.232], [7.333, 6.894, 7.712], [11.282, 3.051, 0.587], [2.623, 2.216, 5.834], [0.951, 2.847, 7.765], [9.95, 3.814, 7.49], [5.757, 6.874, 5.7], [2.387, 8.097, 8.328], [10.124, 10.286, 5.533], [11.232, 9.712, 3.209], [10.889, 4.369, 9.887], [7.751, 0.153, 9.346], [4.113, 9.002, 10.065], [6.112, 7.752, 3.227], [3.405, 1.187, 2.613], [1.404, 1.041, 1.148], [9.193, 8.217, 4.154], [10.616, 7.031, 2.622], [4.715, 3.569, 2.345], [1.502, 5.374, 3.993], [9.094, 2.362, 9.471], [6.786, 3.23, 0.782], [4.473, 0.202, 9.5], [5.883, 1.208, 2.165], [3.682, 4.167, 8.926], [4.975, 2.226, 4.507], [4.348, 10.217, 7.277], [10.613, 1.181, 2.414], [8.906, 10.819, 3.315], [3.563, 11.019, 0.403], [10.295, 4.876, 3.664], [0.202, 8.062, 6.79], [3.751, 0.001, 5.072], [4.731, 1.363, 7.096], [4.813, 7.079, 8.211], [9.835, 6.873, 8.243], [8.143, 6.049, 3.42], [2.222, 10.266, 2.474], [7.84, 7.735, 1.314], [8.364, 4.933, 9.266], [0.204, 5.709, 0.618], [0.998, 8.24, 1.276], [7.54, 2.023, 7.381], [0.854, 3.09, 2.971], [4.51, 8.981, 4.847], [8.009, 7.403, 10.153], [1.98, 4.249, 10.953], [2.392, 0.584, 7.907], [6.057, 10.45, 11.115], [3.89, 6.561, 3.851], [8.548, 9.785, 11.173], [0.436, 0.757, 6.165], [8.209, 2.006, 2.795], [10.172, 7.789, 0.1], [3.256, 6.502, 10.265], [2.202, 9.515, 6.072], [9.694, 0.523, 7.549], [7.849, 0.814, 0.435], [4.627, 4.507, 11.315], [2.451, 6.905, 5.973], [9.585, 1.346, 4.932]], "Si": [[1.17, 9.057, 2.676], [10.309, 0.359, 6.069], [3.678, 7.66, 9.213], [8.498, 1.251, 8.373], [10.749, 6.723, 6.921], [8.383, 6.544, 8.853], [0.083, 3.973, 6.989], [9.336, 0.952, 3.35], [4.045, 1.5, 5.607], [1.573, 1.603, 6.928], [3.712, 9.987, 5.78], [9.843, 9.658, 4.045], [5.882, 6.328, 7.222], [2.36, 6.669, 4.368], [4.713, 2.049, 2.892], [9.586, 3.856, 9.1], [5.069, 7.529, 4.421], [7.116, 6.802, 2.407], [3.969, 0.199, 7.985], [5.566, 4.298, 1.168], [7.555, 11.003, 10.85], [7.22, 1.823, 1.503], [1.81, 8.133, 6.827], [0.35, 2.099, 1.789], [3.338, 4.859, 10.28], [8.628, 8.189, 11.418], [4.513, 10.453, 10.654], [0.318, 4.264, 3.966], [11.216, 7.159, 1.152], [0.401, 4.35, 11.217], [2.656, 0.135, 1.631], [9.674, 6.547, 3.891]]}}, "structure_relaxed_by_dft": {"cubic_cell_side_angstrom": 11.396, "positions_angstrom": {"Ba": [[5.832, 3.104, 9.043], [7.832, 3.758, 5.475]], "O": [[0.174, 3.559, 5.43], [6.001, 4.716, 7.115], [6.219, 5.665, 1.619], [9.897, 6.314, 5.558], [1.684, 7.979, 3.776], [0.415, 5.512, 7.221], [7.296, 6.879, 7.676], [11.229, 3.03, 0.581], [2.629, 2.24, 5.835], [0.934, 2.833, 7.765], [9.907, 3.815, 7.465], [5.728, 6.839, 5.666], [2.367, 8.093, 8.313], [10.098, 10.248, 5.52], [11.177, 9.685, 3.184], [10.844, 4.371, 9.859], [7.711, 0.159, 9.32], [4.116, 8.967, 10.048], [6.101, 7.749, 3.206], [3.382, 1.204, 2.613], [1.389, 1.017, 1.141], [9.156, 8.177, 4.144], [10.586, 6.999, 2.613], [4.699, 3.579, 2.324], [1.494, 5.348, 3.994], [9.056, 2.357, 9.449], [6.777, 3.235, 0.774], [4.478, 0.196, 9.488], [5.857, 1.217, 2.146], [3.65, 4.148, 8.861], [4.978, 2.245, 4.495], [4.355, 10.184, 7.253], [10.557, 1.167, 2.401], [8.847, 10.785, 3.319], [3.557, 10.976, 0.421], [10.254, 4.839, 3.645], [0.197, 8.04, 6.751], [3.756, 0.024, 5.058], [4.744, 1.366, 7.086], [4.784, 7.049, 8.181], [9.801, 6.853, 8.22], [8.105, 6.015, 3.401], [2.221, 10.236, 2.506], [7.84, 7.727, 1.311], [8.317, 4.925, 9.243], [0.236, 5.677, 0.629], [1.012, 8.212, 1.28], [7.521, 2.022, 7.345], [0.85, 3.063, 2.959], [4.493, 8.96, 4.818], [7.971, 7.397, 10.119], [1.973, 4.199, 10.906], [2.406, 0.588, 7.892], [6.059, 10.42, 11.116], [3.874, 6.542, 3.813], [8.562, 9.769, 11.137], [0.455, 0.749, 6.148], [8.171, 2.018, 2.815], [10.16, 7.739, 0.077], [3.226, 6.473, 10.233], [2.196, 9.504, 6.052], [9.679, 0.519, 7.543], [7.853, 0.819, 0.451], [4.615, 4.486, 11.25], [2.465, 6.888, 5.967], [9.565, 1.346, 4.932]], "Si": [[1.162, 9.03, 2.683], [10.293, 0.352, 6.062], [3.658, 7.636, 9.19], [8.47, 1.246, 8.345], [10.716, 6.701, 6.9], [8.342, 6.533, 8.819], [0.08, 3.96, 6.976], [9.295, 0.949, 3.356], [4.051, 1.521, 5.602], [1.578, 1.605, 6.92], [3.708, 9.971, 5.755], [9.796, 9.624, 4.036], [5.849, 6.297, 7.189], [2.355, 6.643, 4.362], [4.694, 2.061, 2.884], [9.541, 3.85, 9.075], [5.052, 7.51, 4.392], [7.098, 6.795, 2.386], [3.982, 0.196, 7.97], [5.549, 4.3, 1.141], [7.552, 10.979, 10.829], [7.206, 1.832, 1.505], [1.805, 8.12, 6.805], [0.335, 2.075, 1.779], [3.316, 4.831, 10.225], [8.622, 8.172, 11.375], [4.517, 10.415, 10.644], [0.316, 4.233, 3.954], [11.2, 7.128, 1.146], [0.398, 4.323, 11.18], [2.646, 0.128, 1.644], [9.638, 6.51, 3.874]]}}, "run_times": ["melt and quench on the learned potential PET-MAD-S 1.6 (with VASP's single points, to correct its pressure), 6 runs (100 to 101 atoms): 7,612 to 9,071 s each on 4 vCPUs (AMD EPYC).", "r²SCAN+rVV10 relaxation in VASP, 6 runs (100 to 101 atoms): 300 to 1,019 s each on 16 vCPUs (AMD EPYC, Intel Xeon).", "r²SCAN response to a field in VASP, 4 runs (100 to 101 atoms): 757 to 1,779 s each on 16 vCPUs (AMD EPYC, Intel Xeon).", "r²SCAN response to a field in VASP (again, by damped steps, as the Born charges had missed their sum rule), 3 runs (100 atoms): 963 to 2,771 s each on 16 vCPUs (AMD EPYC, Intel Xeon).", "r²SCAN+rVV10 force constants in VASP, 4 runs (100 to 101 atoms): 391 to 800 s each on 16 vCPUs (AMD EPYC, Intel Xeon).", "r²SCAN+rVV10 elastic constants in VASP, 6 runs (100 to 101 atoms): 617 to 1,692 s each on 16 vCPUs (AMD EPYC, Intel Xeon).", "HSE06 levels in VASP, 4 runs (100 to 101 atoms): 147 to 265 s each on 16 vCPUs (AMD EPYC).", "r²SCAN optical spectrum in VASP, 4 runs (100 to 101 atoms): 500 to 1,384 s each on 16 vCPUs (AMD EPYC, Intel Xeon)."]}